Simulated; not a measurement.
{"formula": "Ba3SrTa2O9", "space_group": "P6_3/m", "property": "refractive index and optical absorption", "method": {"name": "r²SCAN by independent particles, moved to HSE06's gap, without excitons, local fields, phonons or spin–orbit coupling", "program": "dft", "known_error": "In our tests on 54 crystals with direct gaps over 1.2 eV, it missed the refractive index measured below the gap by 3% on average, while Abbe numbers were about a quarter too high, and absorption near the edge was often only half the measured."}, "notes": ["The onsets share the error of HSE06's gap. In our tests on 35 oxides of early transition metals to which it gave over 4 eV, HSE06's gap was always wider than the measured one, mostly an edge of absorption, by 1.0 eV on average.", "The remaining notes are on the crystal's structure and ground state.", "In a wide-gap oxide of Ti, V, Nb, Ta, Mo or W, the gap in r²SCAN is typically 0 to 15% below the measured edge of absorption, by our tests."], "structure": {"cell": {"a": 6.084, "c": 15.465}, "sites": [["Ba", "2a", 0, 0, 0.25], ["Ba", "4f", "1/3", "2/3", 0.1194], ["Sr", "2b", 0, 0, 0], ["Ta", "4f", "1/3", "2/3", 0.6544], ["O", "6h", 0.4758, 0.0452, 0.25], ["O", "12i", 0.1147, 0.3551, 0.5986]], "relaxed_in": "r²SCAN", "starting_structure": "a measured one from the Crystallography Open Database"}, "values": {"refractive_index_at_long_wavelengths": 1.92, "electronic_permittivity": 3.68, "refractive_index_at_589_nm": 1.95, "refractive_index_at_589_nm_by_polarisation": {"across c": 1.97, "along c": 1.91}, "birefringence_at_long_wavelengths": 0.063, "birefringence_at_589_nm": 0.068, "abbe_number": 41, "onset_of_direct_absorption_at_1_per_μm_eV": 5.84, "onset_above_band_gap_eV": 0.12, "onset_of_direct_absorption_at_10_per_μm_eV": 6.43, "direct_absorption_at_589_nm_per_μm": 0, "efficiency_of_an_ideal_solar_cell_0.5_μm_thick_by_direct_absorption_percent": 0.0}, "ground_state": {"method": "r²SCAN", "program": "dft", "energy_above_hull_meV_per_atom": 0, "magnetic_order": "none"}, "notes_on_the_results": {"notes": ["Every transition is moved up by 1.06 eV, which makes the least direct gap 5.75 eV, as in HSE06. The band gap in HSE06 is 5.72 eV, and without phonons nothing is absorbed between the two.", "The transition across r²SCAN's least direct gap, at Γ, is forbidden or nearly so: its Kane energy 2|p|²/m is under 0.01 eV. The first transition at that point whose mean Kane energy is 1 eV or more lies 0.69 eV higher.", "Some polarisation reaches 1 per μm at 5.83 eV, and at 6.04 eV all of them do, a spread of 0.21 eV. By axis, it is first reached at 5.83 eV across c and 6.04 eV along c.", "Up to 13 eV, the mean ε₂, smoothed, has peaks of 5.6 at 7.5 eV, 5.1 at 8.5 eV, 5.2 at 9.3 eV and 4.1 at 10.5 eV."]}, "run_times": {"this_property": ["HSE06 single point with band energies (30 atoms, 18 k-points, bands at 5 k-points): 35 s on 16 vCPUs (AMD EPYC).", "r²SCAN single point with independent-particle optics, 2 runs (30 atoms, 50 k-points): 34 s (1 k-point for the optics, 122 empty bands) and 21 min (161 empty bands) on 4 vCPUs (AMD EPYC).", "Together these used 96 vCPU-minutes."]}}